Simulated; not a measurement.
{"formula": "LiBaNpN3", "space_group": "Cmcm", "property": "Bader charges", "method": {"name": "r²SCAN, with Bader's analysis of the density", "program": "our DFT code", "known_error": "In our tests on over 100 crystals, our DFT code's and VASP's mean charges of an element differed by 0.01 e in the median, and by about 0.3 e at most, in perchlorates, where our DFT code's match a calculation with all the electrons."}, "notes": ["Sites are numbered by element in the order of the structure's list, and are given only where an element's atoms differ by 0.05 e or more.", "A Bader charge is not an oxidation state: in a salt it's usually smaller, and in an alloy it also counts how the atoms share the space.", "Our own script averages the atoms' charges, and gives any maximum of the density on a bond between two like atoms of a non-metal or metalloid to those atoms.", "The values leave out spin–orbit coupling.", "The remaining notes are on the crystal's structure and ground state.", "A partly filled 5f shell has several states in r²SCAN, and a calculation can end in one that is up to 0.1 eV per atom above the lowest, with another gap and another ranking of the magnetic orders.", "The ground state's moments on neptunium are the spins alone, without the orbital moments that spin–orbit coupling brings. The real moments on neptunium, and their order, may be quite different, or they may vanish.", "r²SCAN puts the filled 5f levels of neptunium too high and the empty ones too low, so the real gap may be much wider than r²SCAN's.", "With spin–orbit coupling a gap in r²SCAN is usually too narrow, so it needn't be nearer the real one than the gap without.", "r²SCAN can choose the wrong magnetic order, or give one to a crystal that really has none."], "values": {"mean_charges_e": {"Li": 0.84, "Ba": 1.44, "Np": 2.24, "N": -1.51}, "charges_of_unlike_sites_e": {"N1": -1.57, "N2": -1.48}, "mean_basin_volumes_Å3": {"Li": 2.6, "Ba": 24.4, "Np": 15.5, "N": 15.5}}, "structure": {"cell": {"a": 3.495, "b": 11.859, "c": 8.578}, "sites": [["Li", "4c", 0, 0.4628, 0.25], ["Ba", "4c", 0, 0.7316, 0.25], ["Np", "4a", 0, 0, 0], ["N", "4c", 0, 0.0446, 0.25], ["N", "8f", 0, 0.3929, 0.0423]], "relaxed_in": "r²SCAN", "starting_structure": "a calculated one from the Alexandria database"}, "ground_state": {"method": "r²SCAN", "program": "our DFT code", "energy_above_hull_meV_per_atom": 0, "magnetic_order": "antiferromagnetic"}, "run_times": {"this_property": ["Our DFT code, r²SCAN single point with Bader charges (24 atoms, 120 k-points, spin-polarised): 52 s on 16 vCPUs (Intel Xeon)."]}}